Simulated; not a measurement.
{"formula": "Mg2Pt3Ga2", "space_group": "R-3m", "property": "plasma frequency and Fermi velocity", "method": {"name": "r²SCAN", "program": "The DFT code and BoltzTraP2 26.3.1", "known_error": "In our tests on 28 metals, its plasma frequencies missed the measured ones by 13% in the median and were mostly too high, most of all in the magnets Fe and FeSn, at 1.7 and 2.6 times the measured."}, "notes": ["BoltzTraP2 interpolated the bands from 213 irreducible k-points. The sums over the Fermi surface are at 300 K, without spin–orbit coupling. The plasma frequency is Drude's, unscreened. All electrons are taken to have one mean free path λ, which isn't calculated. Correlations that make electrons heavier are left out."], "values": {"plasma_frequency_eV": 5.52, "rms_fermi_velocity_1e5_m_per_s": 9.87, "resistivity_times_mean_free_path_1e-16_ohm_m2": 16.6, "lowest_plasma_frequency_eV": 1.81, "highest_plasma_frequency_eV": 6.64, "resistivity_times_mean_free_path_along_best_axis_1e-16_ohm_m2": 11.5, "resistivity_times_mean_free_path_along_worst_axis_1e-16_ohm_m2": 125}, "structure": {"cell": {"a": 4.323, "c": 21.264}, "sites": [["Mg", "6c", 0, 0, 0.1301], ["Pt", "3a", 0, 0, 0], ["Pt", "6c", 0, 0, 0.2597], ["Ga", "6c", 0, 0, 0.387]], "relaxed_in": "r²SCAN", "starting_structure": "a calculated one from the Alexandria database"}, "ground_state": {"method": "r²SCAN", "program": "dft", "energy_above_hull_meV_per_atom": 7, "magnetic_order": "none"}, "notes_on_the_results": {"notes": ["The plasma frequency is 6.64 eV in the ab plane and 1.81 along c, with a root mean square of 5.52. On their own k-mesh, these sums have 0.20 states per eV and atom at the Fermi level.", "The resistivity times λ is 11.5 × 10⁻¹⁶ Ω m² in the ab plane and 125 along c, with a harmonic mean of 16.6."]}, "run_times": {"this_property": ["r²SCAN single point with band energies, 2 runs (7 atoms, 500 k-points): 13 s (bands at 88 k-points) and 15 s (bands at 213 k-points) on 4 vCPUs (AMD EPYC).", "r²SCAN single point with band energies (7 atoms, 500 k-points, bands at 320 k-points): 8 s on 16 vCPUs (AMD EPYC).", "BoltzTraP2, band interpolation and Boltzmann transport, 2 runs (7 atoms, 3 bands): 8 s (213 irreducible k-points) and 9 s (88 irreducible k-points) on 4 vCPUs (AMD EPYC).", "Together these used 5.1 vCPU-minutes."]}}